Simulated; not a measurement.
{"step": "RhCp(CO)2* → RhCp(CO)* + CO*", "covered_by": "NH*, 14 in the cell, or 7.9 a nm²", "abbreviations": {"Cp": "cyclopentadienyl, C5H5"}, "face": "Rh(211)", "about": "Part of a network of reactions for the thermal atomic layer deposition of Rh on itself. The slab was cut from the crystal at rev-vdW-DF2's lattice (a = 3.811 Å), and is 8.4 Å thick, with its lowest 50% of atoms held. It has (111) terraces three atoms wide, between (100) steps. In rev-vdW-DF2's tests of this slab with Cl, CO and an adatom, a finer k-mesh than the energies' moved an energy of adsorption by up to 0.02 eV (1.3%), a wider cell (where the site was the same) by 0.006 eV (0.4%), and more held layers by 0.03 eV (1.7%), where the percentages are of those energies' mean size. The clean slab has no moment in rev-vdW-DF2, but r²SCAN+rVV10 has a magnetic state that is 2 meV an atom lower, which isn't used.", "method": "Plane-wave PAW DFT in our DFT code. rev-vdW-DF2 made the structures and vibrations, from starts that learned potentials proposed, and r²SCAN+rVV10, optB88-vdW and RPBE are single points on those structures. optB88-vdW is close kin to rev-vdW-DF2, so their agreement shows little. RPBE has no dispersion, so it binds large fragments too weakly, to the slab and to each other. A star marks what is adsorbed. Energies are electronic, with no zero-point energy unless they say so. PET-MAD ran with D3 dispersion. The slab is Rh120, with its lowest 60 atoms held, in a cell of 1.78 nm² by 25 Å, with a dipole correction. Its k-mesh is 2×2 shifted for structures and 2×2 shifted for energies, which are extrapolated from a Gaussian smearing of 0.2 eV. Each energy had a search for lower electronic states. rev-vdW-DF2's also tested for a magnet, and the other methods have spin only where it found one. In a bond or a structure the slab's atoms are marked (s) and the layer's (l), and z is from the slab's highest atom under the layer alone. Atoms count as bonded within 1.22 times the sum of their covalent radii plus 0.1 Å, and hollows of different stacking aren't told apart. Wavenumbers are with the slab held still, so by the reduced mass the stretch of a bond to one of its atoms is too low, by up to about half where that atom is much the lighter. The layer is held still too, so the stretch of a heavy atom's bond to one of its light atoms can be several times too low. The layer's copies are spectators, and whatever the equation names is added to them. Every structure has that same count, which stay whole on the slab but are arranged anew, and its energy is taken against the layer alone, as its own search arranged it, which needn't be the lowest way. What is added can squeeze the spectators into the rest of a small cell, which can cost more than on a wide face at this coverage. Only a metal atom that is added, bare or in a complex, may bond to spectators, and not if one of its ligands is their like. Any other bond to one counts as another species, and so as another step. Whether such a layer would form, or last at a process's temperature, isn't tested here. Each reactant and product is at its lowest found, in a cell of its own with the whole layer. But RhCp(CO)2* was sought by landing the free molecule, so a lower form may lie behind a barrier. A path may pass through such a form, and the values still count from the given one.", "the_layer_alone_in_rev-vdW-DF2": {"copies_by_their_bonds": {"N to 3 Rh": 10, "N to 4 Rh": 4}}, "search": "The learned potential PET-MAD began 18 scans and 40 guesses with the bonds half made, tried tops in 64 further arrangements of the spectators, and refined the lowest. A further search put DFT's top on the clean face among the spectators. DFT tried only the lowest few paths, and a lower one may exist. Moves between sites, of the spectators too, are taken to be faster than the step.", "known_errors": ["Against 15 barriers of small molecules on Ru, Rh, Ir and NiAl, derived from measurements (three are those of functionals that match molecular beams, one of them RPBE), the mean absolute error was 0.41 eV (46% of the mean size) in rev-vdW-DF2, 0.50 (55%) in r²SCAN+rVV10, 0.35 (39%) in optB88-vdW and 0.16 (18%) in RPBE. On average rev-vdW-DF2 put the 7 from the gas 0.56 eV (77%) too low, the 5 splittings on the surface 0.29 eV (31%) too low and the 3 recombinations 0.28 eV (22%) too high. In rev-vdW-DF2, 29 differences between them of over 0.2 eV (0.87 on average) were 58% off, and 86% had the right sign. So rev-vdW-DF2 missed our pass mark (0.2 eV and 25%, with differences under 50% off and 85% right in sign). RPBE met it. Trends between faces are barely tested. No measured case had a halogen, a precursor or a large ligand, or was on Mo or a silicide.", "In all 26 whole reactions that were checked against tabulated enthalpies (of metal halides, carbonyls and RuO₄), all four methods put the way from the gaseous precursor to the film too far uphill, by a mean 1.6 to 1.9 eV a molecule (47% to 57% of the mean size). Their spread doesn't show this error, and how it's shared among the steps is unknown.", "That check is of clean faces. Among spectators only two values were checked, water's binding among O on Ru and CO's barrier to burning among O on Rh (with 0.44 of a layer, against the measured 0.5), and the mean absolute error was 0.18 eV (20% of the mean size) in rev-vdW-DF2, 0.33 (37%) in r²SCAN+rVV10, 0.18 (21%) in optB88-vdW and 0.27 (30%) in RPBE. These are too few for a pass.", "A lower arrangement may exist. A fragment that is no step's reactant has seldom had such a start.", "Of 161 random states and tops on covered faces, a search twice as long from another seed found one lower by over 0.1 eV for 29 (18%), by 1.12 eV at most, and only a higher one for 25. It found one for 1 of the 2 that had none.", "In 14 random cases with no spin in the narrower cells, VASP's r²SCAN+rVV10 gave the saddles' heights over their two ends within 0.008 eV of this program's on average (1.0% of their mean size), and 0.04 eV at worst."], "outcome": "The top is a saddle that was converged on DFT's forces, with a negative curvature along its mode. DFT relaxations from its two sides gave the structures before and after it. Those could stop at 0.05 eV/Å, so either may be a shelf and no true minimum.", "top_above_the_reactants_eV": {"covered": {"rev-vdW-DF2": 1.02, "r²SCAN+rVV10": 1.07, "optB88-vdW": 0.77, "RPBE": 0.73, "range": "0.34 eV, 38% of their mean size (0.30 eV without RPBE)"}, "clean": {"rev-vdW-DF2": 0.18, "r²SCAN+rVV10": 0.18, "optB88-vdW": 0.16, "RPBE": 0.13}}, "top_above_the_free_molecule_eV": {"covered": {"rev-vdW-DF2": -1.96, "r²SCAN+rVV10": -2.67, "optB88-vdW": -2.07, "RPBE": 0.67, "range": "3.34 eV, 181% of their mean size (0.71 eV without RPBE)", "signs": "differ, but only by RPBE's"}, "clean": {"rev-vdW-DF2": -4.62, "r²SCAN+rVV10": -5.2, "optB88-vdW": -4.48, "RPBE": -2.45}}, "rise_of_the_top_from_the_clean_face_eV": {"rev-vdW-DF2": 2.66, "r²SCAN+rVV10": 2.53, "optB88-vdW": 2.4, "RPBE": 3.12, "range": "0.72 eV, 27% of their mean size (0.26 eV without RPBE)", "signs": "agree"}, "entrance": "PET-MAD pressed the molecule through the layer onto the slab and lifted it off in several ways, and DFT relaxed only the highest point of the lowest one or two, with the height of its centre held and springs that keep its bonds from stretching far, which can raise it. A point whose layer then moved by over 0.8 Å is passed over, so the easiest way in may be lower. It lay 4.3 Å from the slab, and at -0.26 eV against the free molecule in rev-vdW-DF2. So no clear barrier over the gas was seen, but the potential may hide one further in.", "rates": {"about": "By transition-state theory, at kT/h over the highest in free energy of the top and the two sides, with no tunnelling, diffusion or count of equivalent paths. Where two fragments meet, a constant is per site, and is to be multiplied by both coverages. The adsorbate's atoms vibrate harmonically on a rigid slab, with imaginary modes and those under 50 cm⁻¹ raised to that, which understates the entropy of what is loosely bound. They leave out the layer's own vibrations and the entropy of its arrangements. The products apart have no energy here, so no rise to them is counted.", "°C": [200, 300, 400], "forward": {"rev-vdW-DF2_zero_point_change_to_the_top_eV": -0.01, "rev-vdW-DF2_prefactor_over_the_top_at_300_°C_per_s": "4.9e+12", "log10_rate_constant_per_s": {"rev-vdW-DF2": [1.9, 3.8, 5.2], "r²SCAN+rVV10": [1.3, 3.3, 4.7], "optB88-vdW": [4.5, 6.0, 7.0], "RPBE": [5.0, 6.3, 7.3], "range": [3.7, 3.0, 2.6], "range_without_RPBE": [3.2, 2.7, 2.3]}}, "from_the_gas": {"about": "Of an ideal gas that is trapped at every collision, and then either leaves or takes this step, on 15 sites a nm². It assumes a free way to where the path begins, which may be a ready hole in the layer, so the real chance may be orders of magnitude lower.", "collisions_per_site_and_s_at_10_Pa": [5400.0, 4900.0, 4500.0], "log10_chance_per_collision_if_the_way_in_is_free": {"rev-vdW-DF2": [0.0, 0.0, 0.0], "r²SCAN+rVV10": [0.0, 0.0, 0.0], "optB88-vdW": [0.0, 0.0, 0.0], "RPBE": [-13.7, -12.4, -11.5], "range": [13.7, 12.4, 11.5], "range_without_RPBE": [0.0, 0.0, 0.0]}}}, "in_rev-vdW-DF2": {"apart": {"RhCp(CO)2*": "Rh to 5 Rh; C to 1 Rh (×7)"}, "along_the_path": {"before": {"eV_against_the_top_on_the_structures_mesh": -0.2, "parting_Rh1–C12_Å": 2.01, "bonded": "Rh to 5 Rh; C to 1 Rh (×6)"}, "top": {"eV_against_the_top_on_the_structures_mesh": 0.0, "parting_Rh1–C12_Å": 2.51, "bonded": "Rh to 5 Rh; C to 1 Rh (×6)"}, "after": {"eV_against_the_top_on_the_structures_mesh": -0.31, "parting_Rh1–C12_Å": 3.21, "bonded": "Rh to 5 Rh; C to 1 Rh (×5); C to 2 Rh"}}, "at_the_top": {"bonds_to_the_slab_Å": {"Rh1–Rh(s)": [2.52, 2.72, 2.78, 2.83, 2.84], "C4–Rh(s)": [2.21], "C6–Rh(s)": [2.13], "C8–Rh(s)": [2.14], "C10–Rh(s)": [2.19], "C12–Rh(s)": [1.87], "C14–Rh(s)": [2.02]}, "own_bonds_Å": {"Rh1–C2": 2.15, "C2–C4": 1.49, "C4–C6": 1.44, "C6–C8": 1.47, "C2–C10": 1.49, "C8–C10": 1.44, "Rh1–C12": 2.51, "C12–O13": 1.18, "Rh1–C14": 1.96, "C14–O15": 1.2}, "bader_charge_e": -0.67, "bader_charges_e": {"Rh1": 0.23, "C2": -0.09, "C4": -0.06, "C6": -0.09, "C8": -0.09, "C10": -0.07, "C12": 0.84, "O13": -1.14, "C14": 0.78, "O15": -1.14}, "work_function_eV": {"the_layer_alone": 3.48, "with_it": 3.75}, "wavenumbers_cm-1": "185i 62 70 79 117 150 166 181 193 220 240 277 343 356 381 393 405 414 459 526 586 760 766 777 813 820 902 906 932 948 986 1007 1029 1197 1219 1301 1319 1352 1706 1838 2853 3046 3060 3105 3129", "to_the_nearest_spectators_Å": ["H5–H(l) 1.97", "H11–H(l) 1.98", "C8–N(l) 2.96"], "structure_Å": "Rh1 0.00 0.00 0.61; C2 1.67 0.21 1.95; H3 0.97 0.08 2.80; C4 2.79 -0.77 1.96; H5 2.59 -1.81 2.23; C6 4.04 -0.11 2.20; H7 4.90 -0.56 2.69; C8 3.77 1.34 2.20; H9 4.43 2.06 2.68; C10 2.37 1.53 1.97; H11 1.83 2.42 2.28; C12 -1.72 1.68 1.33; O13 -1.32 2.29 2.26; C14 -0.36 -1.81 1.28; O15 0.13 -2.56 2.06; Rh(s) 0.00 -1.57 -1.74; Rh(s) -0.56 1.13 -1.80; Rh(s) 1.84 0.19 -1.09; Rh(s) -2.58 0.79 -0.07; Rh(s) -1.97 -1.96 0.06; Rh(s) 4.03 -0.64 0.13; Rh(s) 3.52 1.84 0.14; H(l) 2.70 -3.59 1.40; H(l) 1.16 4.08 1.42; N(l) 4.88 3.26 0.23"}}, "doubts": ["Some of these results are doubtful; see the notes after them."], "notes_on_the_results": {"doubts": ["RhCp(CO)2* has a ring that lies on the surface, and holds its Rh by only one carbon, so it's well on the way to splitting.", "RhCp(CO)2* on the clean face is 0.55 eV higher in rev-vdW-DF2 in the lowest pose found with no bond past the usual limit.", "On PET-MAD 20 of 112 starts of RhCp(CO)2* on the clean face broke up, so it may split as it lands. Its state is only the lowest that stayed whole."]}, "run_times": ["a search for a fragment's layers with the learned potential PET-MAD (200 atoms): 6,459 s on 16 vCPUs (Intel Xeon).", "anneals by molecular dynamics, and relaxations with a learned potential, and not DFT (148 atoms): 104 s on one shared H100.", "relaxations with a learned potential, and not DFT (148 atoms): 1 s on one shared H100.", "rev-vdW-DF2 relaxation of a slab in our DFT code, 4 runs (148 atoms): 178 to 219 s each on 16 vCPUs (AMD EPYC).", "rev-vdW-DF2 single point on a slab in our DFT code, with a search for lower electronic states, 3 runs (148 to 163 atoms): 102 to 1,360 s each on 16 vCPUs (AMD EPYC, Intel Xeon).", "a search for a fragment's poses with the learned potential PET-MAD (135 atoms): 2,460 s on 16 vCPUs (AMD EPYC).", "a search for a step's saddles with the learned potential PET-MAD, 3 runs (135 to 163 atoms): 889 to 3,206 s each on 16 vCPUs (AMD EPYC).", "a search for a fragment's poses among spectators with the learned potential PET-MAD (163 atoms): 1,726 s on 16 vCPUs (AMD EPYC).", "rev-vdW-DF2 search for a saddle and its ends in our DFT code, with the learned potential PET-MAD choosing the steps, 3 runs (163 atoms): 1,334 to 2,194 s each on 16 vCPUs (AMD EPYC, Intel Xeon).", "r²SCAN+rVV10 single point on a slab in our DFT code, with a search for lower electronic states, 2 runs (148 to 163 atoms): 322 to 394 s each on 16 vCPUs (AMD EPYC).", "optB88-vdW single point on a slab in our DFT code, with a search for lower electronic states, 2 runs (148 to 163 atoms): 106 to 117 s each on 16 vCPUs (AMD EPYC).", "RPBE single point on a slab in our DFT code, with a search for lower electronic states, 2 runs (148 to 163 atoms): 101 to 103 s each on 16 vCPUs (AMD EPYC, Intel Xeon).", "rev-vdW-DF2 force constants of an adsorbate by finite differences in our DFT code, 3 runs (163 atoms): 1,715 to 3,332 s each on 16 vCPUs (AMD EPYC, Intel Xeon)."]}